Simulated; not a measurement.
{"formula": "Nb12PdIn3", "space_group": "Pmmm", "property": "optical response and colour of a metal", "method": {"name": "r²SCAN", "program": "dft", "known_error": "In our tests on 21 metals, its reflectance near 633 nm missed the measured one by 4 percentage points in the median, but by 19 to 28 in copper, TiN and AuAl₂, and in an earlier test by 38 in VN."}, "notes": ["The spectrum is that of independent particles, without local fields or spin–orbit coupling. The free electrons' damping isn't calculated, but taken as 0.1 eV. The transitions between bands are smeared by 0.1 eV, and their lifetimes, which would smooth peaks and dips, are left out.", "A reflectance is a flat surface's at normal incidence, and the colour is that of its mirror reflection in daylight. They and ε are means over polarisations. The film is free-standing and has that mean ε, and the sunlight is AM1.5G. The sphere is far smaller than the wavelength, and a value for a range is a mean over photon energy.", "The lowest plasmon is taken as the first energy at which ε₁ rises through zero with an ε₂ under 2, or under 5 if that zero is sharp. The strongest peak of energy loss can lie far higher. Over 8 eV ε₁ often grazes zero, so the plasmon can be many eV wide, and another zero could have counted. Its energy hasn't been tested against measurement."], "values": {"unscreened_plasma_energy_of_free_electrons_eV": 2.67, "least_unscreened_plasma_energy_over_polarisations_eV": 2.04, "polarisation_of_plasmon_and_onset": "along b", "lowest_plasmon_eV": 18.82, "interband_onset_eV": null, "reflectance_percent": {"450 nm": 58, "550 nm": 61, "633 nm": 65, "650 nm": 65}, "permittivity_at_633_nm": {"ε1": -8.0, "ε2": 30}, "interband_ε2": {"0.5 eV": 146, "0.75 eV": 69, "1 eV": 46, "1.25 eV": 40, "1.5 eV": 36, "2 eV": 28, "3 eV": 18, "5 eV": 9.6}, "plasmonic_quality_−ε1/ε2_at_633_nm": 0.27, "colour_CIELAB": {"L*": 83, "a*": 2, "b*": 3, "C*": 4}, "sunlight_absorbed_by_an_opaque_piece_percent": 35, "daylight_through_a_10_nm_film_percent": 18, "width_of_hyperbolic_range_eV": 0.0, "absorption_of_a_small_sphere_in_water_um2_per_um3": {"400 to 700 nm": 12, "700 to 1350 nm": 3.7}, "mean_interband_ε2_from_800_to_2500_nm": 59}, "structure": {"cell": {"a": 5.254, "b": 5.268, "c": 10.597}, "sites": [["Nb", "2m", 0, 0.257, 0], ["Nb", "2n", 0, 0.244, 0.5], ["Nb", "2s", 0.5, 0, 0.1167], ["Nb", "2s", 0.5, 0, 0.37], ["Nb", "4x", 0.2539, 0.5, 0.2442], ["Pd", "1f", 0.5, 0.5, 0], ["In", "1h", 0.5, 0.5, 0.5], ["In", "2q", 0, 0, 0.2501]], "relaxed_in": "r²SCAN", "starting_structure": "a guess, made by putting other elements into a known structure and scaling its cell"}, "ground_state": {"method": "r²SCAN", "program": "dft", "energy_above_hull_meV_per_atom": 46, "magnetic_order": "none"}, "notes_on_the_results": {"notes": ["The free electrons' plasma energy is 2.67 eV (2.7 along a, 3.1 along b and 2.0 along c). The plasmon is given for light polarised along b, where the crystal conducts best. With the transitions between bands, the lowest plasmon lies at 18.82 eV, where that polarisation's ε₁ rises through zero and ε₂, with the free electrons' part, is 0.63.", "For light polarised along b, the ε₂ of the transitions between bands is already over 1 at 0.3 eV, the lowest energy that is looked at, so no onset is given. A clear window, in which it stays under 1 just above the plasmon, is looked for only where the plasmon lies under 5 eV.", "The absorption of a small sphere of it in water has no strong, clear peak between 0.5 and 5 eV, but rises to 56 μm² per μm³ by 5 eV. The sphere's plasmon needs ε₁ near −3.5 and a small ε₂."]}, "run_times": {"this_property": ["r²SCAN single point with independent-particle optics (16 atoms, 196 k-points, 98-point k-mesh for the optics, 260 bands, k·p interpolation between the k-points): 7.2 min on 4 vCPUs (Intel Xeon)."]}}